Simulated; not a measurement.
{"material": "amorphous Y₀.₉Si₀.₁O₁.₅₅ on GaN", "family": "amorphous insulators on GaN and silicon carbide", "design": {"channel": "GaN", "host": "Y", "guest": "Si", "share": 0.1, "nitrogen": 0}, "what": "one periodic stack of amorphous Y₀.₉Si₀.₁O₁.₅₅ and GaN(0001), with two interfaces", "formula": "Ga120Y36H18N120O71Si4", "method": "Quenched from the melt with the learned potential PET-MAD, and partly relaxed in r²SCAN with the channel's inner planes held. The barriers use this stack's line-up, HSE06 edges for the channel, and dielectric-dependent PBE0 edges for the vibrating glass. The channel is two mirrored halves, whose backs are capped with hydrogen and face each other across a gap.", "check_against_measurements": {"summary": "Barriers for holes were compared with 18 photoemission values from three groups, mostly of simple oxides on GaN. A change of insulator within one group's values was 0.63 eV off, against 1.03 eV for predicting no change, but among the metal oxides alone it was hardly better than predicting no change. Barriers for electrons failed the same check (1.6 eV off, no better than no change), and oxynitrides, the interface's own dipole and the other properties are unchecked.", "properties": {"barrier for holes": {"bar": "missed, with an error in a change of 0.63 eV, where 0.5 was allowed and predicting no change gives 1.03", "least_change_taken_as_resolved": "0.65 eV"}}, "failed": {"barrier for electrons": "an error in a change of 1.63 eV, against a bar of 0.50 and 1.60 for predicting no change"}}, "known_limit": "Against 12 measured cases on GaN and SiC, ten of this method's conduction edges were within about 0.8 eV, as often high as low. MgO's was about 3 eV too low, and that of an oxide of Al and Ti 1.5 eV too high. So a change in the barrier for electrons between insulators was no better than predicting none.", "caveats": ["By our own rule, a cell is partly crystallised if its cations' strongest Bragg peak is over half a perfect crystal's. Glassy ones have 0.15 to 0.4 of it, and some lie between.", "The hybrid's gaps of these glasses can miss those of real films by about 2 eV either way. Silica's is 9.9 eV against a measured 8.9 (Afanas'ev and Stesmans, 2000), and MgO's barriers on GaN are 2.3 eV for holes and 0.1 for electrons, against a measured 1.2 and 2.8 (Supardan and colleagues, 2019)."], "quench_ps": 13.8, "partly_crystallised": false, "strongest_bragg_peak_of_the_cations": 0.263, "barriers_ev": {"electrons": 1.594, "holes": 1.276}, "r2scan_gap_at_one_k_point_ev": 2.04, "largest_force_left_ev_angstrom": 0.048, "structure_from_learned_potential": {"lattice_angstrom": [[9.567, 5.524, 0.0], [-9.567, 5.524, 0.0], [0.0, 0.0, 45.616]], "sites_fractional": [["Ga", 0.0006, 0.4955, 0.6181], ["Ga", 0.1683, 0.8337, 0.6152], ["Ga", 0.0026, 0.9992, 0.6106], ["Ga", 0.1645, 0.3277, 0.6175], ["Ga", 0.3326, 0.662, 0.6149], ["Ga", 0.3358, 0.165, 0.6128], ["Ga", 0.4975, 0.4956, 0.6185], ["Ga", 0.6677, 0.8315, 0.606], ["Ga", 0.5054, 0.9988, 0.6142], ["Ga", 0.6662, 0.3371, 0.6165], ["Ga", 0.8391, 0.6679, 0.6148], ["Ga", 0.8345, 0.1657, 0.6158], ["N", 0.1658, 0.6647, 0.6023], ["N", 0.3362, 0.9958, 0.6005], ["N", 0.1683, 0.1668, 0.6], ["N", 0.3326, 0.4944, 0.602], ["N", 0.4994, 0.8287, 0.5996], ["N", 0.5024, 0.336, 0.6007], ["N", 0.6674, 0.6627, 0.6022], ["N", 0.8334, 1.0, 0.5996], ["N", 0.6697, 0.1703, 0.6016], ["N", 0.8369, 0.5009, 0.602], ["N", 0.0017, 0.831, 0.5993], ["N", 0.0012, 0.3307, 0.6015], ["Ga", 0.1656, 0.6658, 0.559], ["Ga", 0.3332, 0.9991, 0.558], ["Ga", 0.168, 0.1686, 0.5577], ["Ga", 0.3332, 0.4983, 0.5591], ["Ga", 0.4976, 0.8326, 0.5568], ["Ga", 0.5011, 0.3343, 0.5584], ["Ga", 0.6663, 0.663, 0.5577], ["Ga", 0.8348, 0.0024, 0.5565], ["Ga", 0.6675, 0.1681, 0.5587], ["Ga", 0.8344, 0.4994, 0.5589], ["Ga", 0.0005, 0.8322, 0.5573], ["Ga", 0.001, 0.3338, 0.559], ["N", 0.0, 0.5, 0.5441], ["N", 0.1667, 0.8333, 0.5441], ["N", 0.0, 0.0, 0.5441], ["N", 0.1667, 0.3333, 0.5441], ["N", 0.3333, 0.6667, 0.5441], ["N", 0.3333, 0.1667, 0.5441], ["N", 0.5, 0.5, 0.5441], ["N", 0.6667, 0.8333, 0.5441], ["N", 0.5, 0.0, 0.5441], ["N", 0.6667, 0.3333, 0.5441], ["N", 0.8333, 0.6667, 0.5441], ["N", 0.8333, 0.1667, 0.5441], ["Ga", 0.0, 0.5, 0.5012], ["Ga", 0.1667, 0.8333, 0.5012], ["Ga", 0.0, 0.0, 0.5012], ["Ga", 0.1667, 0.3333, 0.5012], ["Ga", 0.3333, 0.6667, 0.5012], ["Ga", 0.3333, 0.1667, 0.5012], ["Ga", 0.5, 0.5, 0.5012], ["Ga", 0.6667, 0.8333, 0.5012], ["Ga", 0.5, 0.0, 0.5012], ["Ga", 0.6667, 0.3333, 0.5012], ["Ga", 0.8333, 0.6667, 0.5012], ["Ga", 0.8333, 0.1667, 0.5012], ["N", 0.1667, 0.6667, 0.4872], ["N", 0.3333, 1.0, 0.4872], ["N", 0.1667, 0.1667, 0.4872], ["N", 0.3333, 0.5, 0.4872], ["N", 0.5, 0.8333, 0.4872], ["N", 0.5, 0.3333, 0.4872], ["N", 0.6667, 0.6667, 0.4872], ["N", 0.8333, 1.0, 0.4872], ["N", 0.6667, 0.1667, 0.4872], ["N", 0.8333, 0.5, 0.4872], ["N", 0.0, 0.8333, 0.4872], ["N", 1.0, 0.3333, 0.4872], ["Ga", 0.1667, 0.6667, 0.4443], ["Ga", 0.3333, 1.0, 0.4443], ["Ga", 0.1667, 0.1667, 0.4443], ["Ga", 0.3333, 0.5, 0.4443], ["Ga", 0.5, 0.8333, 0.4443], ["Ga", 0.5, 0.3333, 0.4443], ["Ga", 0.6667, 0.6667, 0.4443], ["Ga", 0.8333, 1.0, 0.4443], ["Ga", 0.6667, 0.1667, 0.4443], ["Ga", 0.8333, 0.5, 0.4443], ["Ga", 0.0, 0.8333, 0.4443], ["Ga", 1.0, 0.3333, 0.4443], ["N", 0.0, 0.5, 0.4302], ["N", 0.1667, 0.8333, 0.4302], ["N", 0.0, 0.0, 0.4302], ["N", 0.1667, 0.3333, 0.4302], ["N", 0.3333, 0.6667, 0.4302], ["N", 0.3333, 0.1667, 0.4302], ["N", 0.5, 0.5, 0.4302], ["N", 0.6667, 0.8333, 0.4302], ["N", 0.5, 0.0, 0.4302], ["N", 0.6667, 0.3333, 0.4302], ["N", 0.8333, 0.6667, 0.4302], ["N", 0.8333, 0.1667, 0.4302], ["Ga", 0.0, 0.5, 0.3873], ["Ga", 0.1667, 0.8333, 0.3873], ["Ga", 0.0, 0.0, 0.3873], ["Ga", 0.1667, 0.3333, 0.3873], ["Ga", 0.3333, 0.6667, 0.3873], ["Ga", 0.3333, 0.1667, 0.3873], ["Ga", 0.5, 0.5, 0.3873], ["Ga", 0.6667, 0.8333, 0.3873], ["Ga", 0.5, 0.0, 0.3873], ["Ga", 0.6667, 0.3333, 0.3873], ["Ga", 0.8333, 0.6667, 0.3873], ["Ga", 0.8333, 0.1667, 0.3873], ["N", 0.1667, 0.6667, 0.3733], ["N", 0.3333, 1.0, 0.3733], ["N", 0.1667, 0.1667, 0.3733], ["N", 0.3333, 0.5, 0.3733], ["N", 0.5, 0.8333, 0.3733], ["N", 0.5, 0.3333, 0.3733], ["N", 0.6667, 0.6667, 0.3733], ["N", 0.8333, 1.0, 0.3733], ["N", 0.6667, 0.1667, 0.3733], ["N", 0.8333, 0.5, 0.3733], ["N", 0.0, 0.8333, 0.3733], ["N", 1.0, 0.3333, 0.3733], ["H", 0.3333, 1.0, 0.3509], ["H", 0.1667, 0.1667, 0.3509], ["H", 0.3333, 0.5, 0.3509], ["H", 0.5, 0.8333, 0.3509], ["H", 0.6667, 0.6667, 0.3509], ["H", 0.6667, 0.1667, 0.3509], ["H", 0.8333, 0.5, 0.3509], ["H", 0.0, 0.8333, 0.3509], ["H", 1.0, 0.3333, 0.3509], ["Ga", 0.9974, 0.4985, 0.0011], ["Ga", 0.1518, 0.8205, 0.0], ["Ga", 0.0083, 0.007, 0.9974], ["Ga", 0.1641, 0.3461, 0.0036], ["Ga", 0.3518, 0.6767, 0.0022], ["Ga", 0.3304, 0.1673, 0.0], ["Ga", 0.4945, 0.4895, 0.0001], ["Ga", 0.6674, 0.8438, 0.998], ["Ga", 0.4961, 0.0125, 0.0002], ["Ga", 0.6802, 0.3421, 0.9963], ["Ga", 0.822, 0.6736, 0.9977], ["Ga", 0.8376, 0.1685, 0.0006], ["N", 0.1722, 0.6651, 0.0133], ["N", 0.3201, 0.9949, 0.0136], ["N", 0.168, 0.1753, 0.0138], ["N", 0.3397, 0.5048, 0.0159], ["N", 0.5088, 0.8516, 0.0148], ["N", 0.5054, 0.3284, 0.013], ["N", 0.6557, 0.6687, 0.0127], ["N", 0.8381, 0.0, 0.0132], ["N", 0.6705, 0.1739, 0.0129], ["N", 0.8333, 0.5105, 0.0131], ["N", 0.9931, 0.8343, 0.0133], ["N", 0.9942, 0.3351, 0.0168], ["Ga", 0.1674, 0.6663, 0.0567], ["Ga", 0.3314, 0.9989, 0.0567], ["Ga", 0.1663, 0.1669, 0.0567], ["Ga", 0.3349, 0.5008, 0.0579], ["Ga", 0.5024, 0.8365, 0.0572], ["Ga", 0.5015, 0.3325, 0.0563], ["Ga", 0.6653, 0.6673, 0.0561], ["Ga", 0.8342, 0.9995, 0.0562], ["Ga", 0.6677, 0.1685, 0.0562], ["Ga", 0.8324, 0.5012, 0.0562], ["Ga", 0.9984, 0.8335, 0.0563], ["Ga", 0.9988, 0.3333, 0.0583], ["N", 0.0, 0.5, 0.071], ["N", 0.1667, 0.8333, 0.071], ["N", 0.0, 0.0, 0.071], ["N", 0.1667, 0.3333, 0.071], ["N", 0.3333, 0.6667, 0.071], ["N", 0.3333, 0.1667, 0.071], ["N", 0.5, 0.5, 0.071], ["N", 0.6667, 0.8333, 0.071], ["N", 0.5, 0.0, 0.071], ["N", 0.6667, 0.3333, 0.071], ["N", 0.8333, 0.6667, 0.071], ["N", 0.8333, 0.1667, 0.071], ["Ga", 0.0, 0.5, 0.1139], ["Ga", 0.1667, 0.8333, 0.1139], ["Ga", 0.0, 0.0, 0.1139], ["Ga", 0.1667, 0.3333, 0.1139], ["Ga", 0.3333, 0.6667, 0.1139], ["Ga", 0.3333, 0.1667, 0.1139], ["Ga", 0.5, 0.5, 0.1139], ["Ga", 0.6667, 0.8333, 0.1139], ["Ga", 0.5, 0.0, 0.1139], ["Ga", 0.6667, 0.3333, 0.1139], ["Ga", 0.8333, 0.6667, 0.1139], ["Ga", 0.8333, 0.1667, 0.1139], ["N", 0.1667, 0.6667, 0.1279], ["N", 0.3333, 1.0, 0.1279], ["N", 0.1667, 0.1667, 0.1279], ["N", 0.3333, 0.5, 0.1279], ["N", 0.5, 0.8333, 0.1279], ["N", 0.5, 0.3333, 0.1279], ["N", 0.6667, 0.6667, 0.1279], ["N", 0.8333, 1.0, 0.1279], ["N", 0.6667, 0.1667, 0.1279], ["N", 0.8333, 0.5, 0.1279], ["N", 0.0, 0.8333, 0.1279], ["N", 1.0, 0.3333, 0.1279], ["Ga", 0.1667, 0.6667, 0.1708], ["Ga", 0.3333, 1.0, 0.1708], ["Ga", 0.1667, 0.1667, 0.1708], ["Ga", 0.3333, 0.5, 0.1708], ["Ga", 0.5, 0.8333, 0.1708], ["Ga", 0.5, 0.3333, 0.1708], ["Ga", 0.6667, 0.6667, 0.1708], ["Ga", 0.8333, 1.0, 0.1708], ["Ga", 0.6667, 0.1667, 0.1708], ["Ga", 0.8333, 0.5, 0.1708], ["Ga", 0.0, 0.8333, 0.1708], ["Ga", 1.0, 0.3333, 0.1708], ["N", 0.0, 0.5, 0.1848], ["N", 0.1667, 0.8333, 0.1848], ["N", 0.0, 0.0, 0.1848], ["N", 0.1667, 0.3333, 0.1848], ["N", 0.3333, 0.6667, 0.1848], ["N", 0.3333, 0.1667, 0.1848], ["N", 0.5, 0.5, 0.1848], ["N", 0.6667, 0.8333, 0.1848], ["N", 0.5, 0.0, 0.1848], ["N", 0.6667, 0.3333, 0.1848], ["N", 0.8333, 0.6667, 0.1848], ["N", 0.8333, 0.1667, 0.1848], ["Ga", 0.0, 0.5, 0.2277], ["Ga", 0.1667, 0.8333, 0.2277], ["Ga", 0.0, 0.0, 0.2277], ["Ga", 0.1667, 0.3333, 0.2277], ["Ga", 0.3333, 0.6667, 0.2277], ["Ga", 0.3333, 0.1667, 0.2277], ["Ga", 0.5, 0.5, 0.2277], ["Ga", 0.6667, 0.8333, 0.2277], ["Ga", 0.5, 0.0, 0.2277], ["Ga", 0.6667, 0.3333, 0.2277], ["Ga", 0.8333, 0.6667, 0.2277], ["Ga", 0.8333, 0.1667, 0.2277], ["N", 0.1667, 0.6667, 0.2418], ["N", 0.3333, 1.0, 0.2418], ["N", 0.1667, 0.1667, 0.2418], ["N", 0.3333, 0.5, 0.2418], ["N", 0.5, 0.8333, 0.2418], ["N", 0.5, 0.3333, 0.2418], ["N", 0.6667, 0.6667, 0.2418], ["N", 0.8333, 1.0, 0.2418], ["N", 0.6667, 0.1667, 0.2418], ["N", 0.8333, 0.5, 0.2418], ["N", 0.0, 0.8333, 0.2418], ["N", 1.0, 0.3333, 0.2418], ["H", 0.3333, 1.0, 0.2641], ["H", 0.1667, 0.1667, 0.2641], ["H", 0.3333, 0.5, 0.2641], ["H", 0.5, 0.8333, 0.2641], ["H", 0.6667, 0.6667, 0.2641], ["H", 0.6667, 0.1667, 0.2641], ["H", 0.8333, 0.5, 0.2641], ["H", 0.0, 0.8333, 0.2641], ["H", 1.0, 0.3333, 0.2641], ["O", 0.7234, 0.0909, 0.9106], ["Y", 0.5104, 0.2692, 0.9343], ["O", 0.9183, 0.2398, 0.7151], ["O", 0.4106, 0.7097, 0.9631], ["Y", 0.7132, 0.0984, 0.7433], ["O", 0.7767, 0.6729, 0.9572], ["O", 0.3279, 0.524, 0.9202], ["O", 0.8412, 0.4794, 0.7129], ["O", 0.1171, 0.5857, 0.725], ["O", 0.1062, 0.7504, 0.8443], ["O", 0.5172, 0.8801, 0.8802], ["Y", 0.8167, 0.3078, 0.8022], ["O", 0.8396, 0.3075, 0.8745], ["O", 0.0656, 0.0815, 0.84], ["Y", 0.9882, 0.8582, 0.8611], ["Y", 0.9866, 0.5266, 0.8616], ["O", 0.9991, 0.4688, 0.6578], ["O", 0.3828, 0.0007, 0.8415], ["O", 0.509, 0.4959, 0.6588], ["Y", 0.6756, 0.8452, 0.8608], ["O", 0.3806, 0.6382, 0.7138], ["O", 0.4776, 0.0512, 0.961], ["O", 0.5691, 0.5272, 0.7826], ["Y", 0.2213, 0.2907, 0.9376], ["O", 0.9958, 0.8899, 0.7001], ["O", 0.3465, 0.1624, 0.652], ["Si", 0.0035, 0.8499, 0.6667], ["Y", 0.3278, 0.7664, 0.7445], ["O", 0.5838, 0.6302, 0.8857], ["O", 0.9649, 0.6824, 0.7516], ["Y", 0.8022, 0.3002, 0.6822], ["O", 0.3012, 0.8128, 0.9208], ["Y", 0.6804, 0.5225, 0.8552], ["Y", 0.071, 0.3053, 0.7519], ["O", 0.3908, 0.2542, 0.7894], ["Y", 0.9068, 0.6106, 0.9349], ["O", 0.1006, 0.7742, 0.96], ["O", 0.0372, 0.5366, 0.9072], ["Y", 0.4648, 0.1939, 0.7493], ["Y", 0.6234, 0.1245, 0.8697], ["O", 0.2583, 0.6052, 0.859], ["Y", 0.106, 0.9424, 0.7427], ["O", 0.1649, 0.4013, 0.9659], ["Y", 0.3438, 0.1555, 0.8652], ["O", 0.7816, 0.7559, 0.8312], ["O", 0.6004, 0.1557, 0.7107], ["Y", 0.232, 0.5328, 0.8148], ["O", 0.9427, 0.4325, 0.7644], ["O", 0.3051, 0.955, 0.7599], ["O", 0.5704, 0.2987, 0.8588], ["Si", 0.9631, 0.5448, 0.7384], ["O", 0.1605, 0.309, 0.6581], ["O", 0.9883, 0.976, 0.6505], ["O", 0.8095, 0.8458, 0.7619], ["Y", 0.2016, 0.6011, 0.9422], ["Y", 0.4464, 0.5191, 0.7387], ["Y", 0.8721, 0.0122, 0.932], ["O", 0.8187, 0.5057, 0.8205], ["O", 0.983, 0.4923, 0.9612], ["Y", 0.9552, 0.1809, 0.8632], ["O", 0.3589, 0.3051, 0.899], ["O", 0.8767, 0.1636, 0.7784], ["O", 0.0246, 0.3759, 0.8279], ["Y", 0.8856, 0.3082, 0.927], ["O", 0.5119, 0.3877, 0.7172], ["O", 0.5757, 0.8498, 0.7478], ["Y", 0.3352, 0.2988, 0.6839], ["O", 0.8606, 0.6245, 0.8841], ["Y", 0.5074, 0.8089, 0.6831], ["O", 0.757, 0.0572, 0.8397], ["Y", 0.6917, 0.5334, 0.6879], ["O", 0.8634, 0.1662, 0.9616], ["O", 0.0446, 0.0235, 0.9566], ["O", 0.6791, 0.3649, 0.6565], ["Y", 0.8255, 0.6709, 0.7892], ["Si", 0.4205, 0.4072, 0.7971], ["Y", 0.2343, 0.882, 0.8059], ["O", 0.8387, 0.1474, 0.6557], ["O", 0.3655, 0.8595, 0.7025], ["Y", 0.3646, 0.4954, 0.8776], ["O", 0.5214, 0.9769, 0.6532], ["Y", 0.5543, 0.6403, 0.9386], ["O", 0.1719, 0.9559, 0.8897], ["Y", 0.2977, 0.8231, 0.8739], ["O", 0.6529, 0.6811, 0.7181], ["O", 0.2927, 0.1113, 0.7136], ["Y", 0.2335, 0.9625, 0.9355], ["Y", 0.9586, 0.1012, 0.6861], ["O", 0.2997, 0.4349, 0.7791], ["O", 0.0733, 0.1103, 0.7572], ["O", 0.6748, 0.8635, 0.9554], ["Y", 0.4026, 0.0431, 0.682], ["O", 0.8629, 0.7015, 0.6562], ["O", 0.0326, 0.2297, 0.909], ["Y", 0.1851, 0.5085, 0.6853], ["O", 0.4521, 0.0979, 0.9028], ["O", 0.4764, 0.4458, 0.9595], ["Si", 0.7053, 0.8282, 0.7353], ["O", 0.8626, 0.9376, 0.8858], ["O", 0.1452, 0.8525, 0.6555], ["Y", 0.9455, 0.019, 0.7966], ["O", 0.0376, 0.8781, 0.7936], ["O", 0.2259, 0.3639, 0.7159], ["O", 0.4007, 0.444, 0.831], ["O", 0.7593, 0.9482, 0.7092], ["O", 0.3179, 0.1689, 0.9587], ["O", 0.3446, 0.6581, 0.6545], ["Y", 0.527, 0.9316, 0.9318], ["O", 0.6363, 0.1939, 0.7737], ["O", 0.266, 0.7107, 0.7911], ["O", 0.7148, 0.3659, 0.9532]]}, "structure_after_r2scan": {"lattice_angstrom": [[9.567, 5.524, 0.0], [-9.567, 5.524, 0.0], [0.0, 0.0, 45.616]], "sites_fractional": [["Ga", 0.0005, 0.4939, 0.6185], ["Ga", 0.1678, 0.8321, 0.6154], ["Ga", 0.0025, 0.9976, 0.611], ["Ga", 0.1645, 0.326, 0.6177], ["Ga", 0.3325, 0.6606, 0.6153], ["Ga", 0.3361, 0.1633, 0.6133], ["Ga", 0.4975, 0.4941, 0.6188], ["Ga", 0.6678, 0.8308, 0.6063], ["Ga", 0.5053, 0.9968, 0.6147], ["Ga", 0.6661, 0.3355, 0.6169], ["Ga", 0.8387, 0.6662, 0.615], ["Ga", 0.8346, 0.1644, 0.6161], ["N", 0.1657, 0.6633, 0.6025], ["N", 0.3362, 0.9943, 0.6008], ["N", 0.1685, 0.165, 0.6003], ["N", 0.3327, 0.4932, 0.6022], ["N", 0.4991, 0.8272, 0.5997], ["N", 0.5024, 0.3346, 0.6009], ["N", 0.6673, 0.6616, 0.6023], ["N", 0.8341, 0.9991, 0.5998], ["N", 0.6696, 0.1686, 0.6019], ["N", 0.8369, 0.4995, 0.6022], ["N", 0.0015, 0.8297, 0.5995], ["N", 0.0015, 0.3295, 0.6017], ["Ga", 0.1655, 0.6656, 0.5592], ["Ga", 0.3333, 0.9989, 0.5582], ["Ga", 0.1681, 0.1685, 0.5579], ["Ga", 0.3331, 0.4981, 0.5593], ["Ga", 0.4974, 0.8325, 0.557], ["Ga", 0.5011, 0.3341, 0.5586], ["Ga", 0.6662, 0.6628, 0.5579], ["Ga", 0.8349, 0.0025, 0.5568], ["Ga", 0.6674, 0.168, 0.5589], ["Ga", 0.8344, 0.4991, 0.5591], ["Ga", 0.0005, 0.8321, 0.5574], ["Ga", 0.0011, 0.3337, 0.5591], ["N", 0.0, 0.5, 0.5441], ["N", 0.1667, 0.8333, 0.5441], ["N", 0.0, 0.0, 0.5441], ["N", 0.1667, 0.3333, 0.5441], ["N", 0.3333, 0.6667, 0.5441], ["N", 0.3333, 0.1667, 0.5441], ["N", 0.5, 0.5, 0.5441], ["N", 0.6667, 0.8333, 0.5441], ["N", 0.5, 0.0, 0.5441], ["N", 0.6667, 0.3333, 0.5441], ["N", 0.8333, 0.6667, 0.5441], ["N", 0.8333, 0.1667, 0.5441], ["Ga", 0.0, 0.5, 0.5012], ["Ga", 0.1667, 0.8333, 0.5012], ["Ga", 0.0, 0.0, 0.5012], ["Ga", 0.1667, 0.3333, 0.5012], ["Ga", 0.3333, 0.6667, 0.5012], ["Ga", 0.3333, 0.1667, 0.5012], ["Ga", 0.5, 0.5, 0.5012], ["Ga", 0.6667, 0.8333, 0.5012], ["Ga", 0.5, 0.0, 0.5012], ["Ga", 0.6667, 0.3333, 0.5012], ["Ga", 0.8333, 0.6667, 0.5012], ["Ga", 0.8333, 0.1667, 0.5012], ["N", 0.1667, 0.6667, 0.4872], ["N", 0.3333, 1.0, 0.4872], ["N", 0.1667, 0.1667, 0.4872], ["N", 0.3333, 0.5, 0.4872], ["N", 0.5, 0.8333, 0.4872], ["N", 0.5, 0.3333, 0.4872], ["N", 0.6667, 0.6667, 0.4872], ["N", 0.8333, 1.0, 0.4872], ["N", 0.6667, 0.1667, 0.4872], ["N", 0.8333, 0.5, 0.4872], ["N", 0.0, 0.8333, 0.4872], ["N", 1.0, 0.3333, 0.4872], ["Ga", 0.1667, 0.6667, 0.4443], ["Ga", 0.3333, 1.0, 0.4443], ["Ga", 0.1667, 0.1667, 0.4443], ["Ga", 0.3333, 0.5, 0.4443], ["Ga", 0.5, 0.8333, 0.4443], ["Ga", 0.5, 0.3333, 0.4443], ["Ga", 0.6667, 0.6667, 0.4443], ["Ga", 0.8333, 1.0, 0.4443], ["Ga", 0.6667, 0.1667, 0.4443], ["Ga", 0.8333, 0.5, 0.4443], ["Ga", 0.0, 0.8333, 0.4443], ["Ga", 1.0, 0.3333, 0.4443], ["N", 0.0, 0.5, 0.4302], ["N", 0.1667, 0.8333, 0.4302], ["N", 0.0, 0.0, 0.4302], ["N", 0.1667, 0.3333, 0.4302], ["N", 0.3333, 0.6667, 0.4302], ["N", 0.3333, 0.1667, 0.4302], ["N", 0.5, 0.5, 0.4302], ["N", 0.6667, 0.8333, 0.4302], ["N", 0.5, 0.0, 0.4302], ["N", 0.6667, 0.3333, 0.4302], ["N", 0.8333, 0.6667, 0.4302], ["N", 0.8333, 0.1667, 0.4302], ["Ga", 0.0, 0.5, 0.3873], ["Ga", 0.1667, 0.8333, 0.3873], ["Ga", 0.0, 0.0, 0.3873], ["Ga", 0.1667, 0.3333, 0.3873], ["Ga", 0.3333, 0.6667, 0.3873], ["Ga", 0.3333, 0.1667, 0.3873], ["Ga", 0.5, 0.5, 0.3873], ["Ga", 0.6667, 0.8333, 0.3873], ["Ga", 0.5, 0.0, 0.3873], ["Ga", 0.6667, 0.3333, 0.3873], ["Ga", 0.8333, 0.6667, 0.3873], ["Ga", 0.8333, 0.1667, 0.3873], ["N", 0.1667, 0.6667, 0.3733], ["N", 0.3333, 1.0, 0.3733], ["N", 0.1667, 0.1667, 0.3733], ["N", 0.3333, 0.5, 0.3733], ["N", 0.5, 0.8333, 0.3733], ["N", 0.5, 0.3333, 0.3733], ["N", 0.6667, 0.6667, 0.3733], ["N", 0.8333, 1.0, 0.3733], ["N", 0.6667, 0.1667, 0.3733], ["N", 0.8333, 0.5, 0.3733], ["N", 0.0, 0.8333, 0.3733], ["N", 1.0, 0.3333, 0.3733], ["H", 0.3333, 1.0, 0.3509], ["H", 0.1667, 0.1667, 0.3509], ["H", 0.3333, 0.5, 0.3509], ["H", 0.5, 0.8333, 0.3509], ["H", 0.6667, 0.6667, 0.3509], ["H", 0.6667, 0.1667, 0.3509], ["H", 0.8333, 0.5, 0.3509], ["H", 0.0, 0.8333, 0.3509], ["H", 1.0, 0.3333, 0.3509], ["Ga", 0.9951, 0.4979, 0.001], ["Ga", 0.1525, 0.822, 0.0004], ["Ga", 0.0075, 0.0075, 0.9977], ["Ga", 0.1631, 0.3456, 0.0038], ["Ga", 0.3499, 0.6753, 0.0022], ["Ga", 0.3318, 0.168, 0.9996], ["Ga", 0.4946, 0.4895, 0.0001], ["Ga", 0.6668, 0.8423, 0.9984], ["Ga", 0.4936, 0.0081, 0.0008], ["Ga", 0.6759, 0.3388, 0.9958], ["Ga", 0.8217, 0.6719, 0.9977], ["Ga", 0.8355, 0.1678, 0.0008], ["N", 0.1708, 0.6645, 0.0133], ["N", 0.3193, 0.9958, 0.014], ["N", 0.169, 0.1757, 0.0136], ["N", 0.3393, 0.5043, 0.0159], ["N", 0.5075, 0.8486, 0.015], ["N", 0.5046, 0.3286, 0.0131], ["N", 0.6559, 0.6681, 0.0128], ["N", 0.8374, 0.0001, 0.0134], ["N", 0.6678, 0.172, 0.013], ["N", 0.8305, 0.5079, 0.013], ["N", 0.9922, 0.8341, 0.0133], ["N", 0.993, 0.3349, 0.0167], ["Ga", 0.1673, 0.6662, 0.0566], ["Ga", 0.3311, 0.9993, 0.0568], ["Ga", 0.1667, 0.167, 0.0566], ["Ga", 0.3349, 0.5008, 0.0578], ["Ga", 0.5022, 0.8361, 0.0572], ["Ga", 0.5014, 0.3324, 0.0562], ["Ga", 0.6652, 0.6672, 0.056], ["Ga", 0.8341, 0.9995, 0.0562], ["Ga", 0.6673, 0.1684, 0.0561], ["Ga", 0.8318, 0.5007, 0.056], ["Ga", 0.9981, 0.8334, 0.0562], ["Ga", 0.9985, 0.3334, 0.0582], ["N", 0.0, 0.5, 0.071], ["N", 0.1667, 0.8333, 0.071], ["N", 0.0, 0.0, 0.071], ["N", 0.1667, 0.3333, 0.071], ["N", 0.3333, 0.6667, 0.071], ["N", 0.3333, 0.1667, 0.071], ["N", 0.5, 0.5, 0.071], ["N", 0.6667, 0.8333, 0.071], ["N", 0.5, 0.0, 0.071], ["N", 0.6667, 0.3333, 0.071], ["N", 0.8333, 0.6667, 0.071], ["N", 0.8333, 0.1667, 0.071], ["Ga", 0.0, 0.5, 0.1139], ["Ga", 0.1667, 0.8333, 0.1139], ["Ga", 0.0, 0.0, 0.1139], ["Ga", 0.1667, 0.3333, 0.1139], ["Ga", 0.3333, 0.6667, 0.1139], ["Ga", 0.3333, 0.1667, 0.1139], ["Ga", 0.5, 0.5, 0.1139], ["Ga", 0.6667, 0.8333, 0.1139], ["Ga", 0.5, 0.0, 0.1139], ["Ga", 0.6667, 0.3333, 0.1139], ["Ga", 0.8333, 0.6667, 0.1139], ["Ga", 0.8333, 0.1667, 0.1139], ["N", 0.1667, 0.6667, 0.1279], ["N", 0.3333, 1.0, 0.1279], ["N", 0.1667, 0.1667, 0.1279], ["N", 0.3333, 0.5, 0.1279], ["N", 0.5, 0.8333, 0.1279], ["N", 0.5, 0.3333, 0.1279], ["N", 0.6667, 0.6667, 0.1279], ["N", 0.8333, 1.0, 0.1279], ["N", 0.6667, 0.1667, 0.1279], ["N", 0.8333, 0.5, 0.1279], ["N", 0.0, 0.8333, 0.1279], ["N", 1.0, 0.3333, 0.1279], ["Ga", 0.1667, 0.6667, 0.1708], ["Ga", 0.3333, 1.0, 0.1708], ["Ga", 0.1667, 0.1667, 0.1708], ["Ga", 0.3333, 0.5, 0.1708], ["Ga", 0.5, 0.8333, 0.1708], ["Ga", 0.5, 0.3333, 0.1708], ["Ga", 0.6667, 0.6667, 0.1708], ["Ga", 0.8333, 1.0, 0.1708], ["Ga", 0.6667, 0.1667, 0.1708], ["Ga", 0.8333, 0.5, 0.1708], ["Ga", 0.0, 0.8333, 0.1708], ["Ga", 1.0, 0.3333, 0.1708], ["N", 0.0, 0.5, 0.1848], ["N", 0.1667, 0.8333, 0.1848], ["N", 0.0, 0.0, 0.1848], ["N", 0.1667, 0.3333, 0.1848], ["N", 0.3333, 0.6667, 0.1848], ["N", 0.3333, 0.1667, 0.1848], ["N", 0.5, 0.5, 0.1848], ["N", 0.6667, 0.8333, 0.1848], ["N", 0.5, 0.0, 0.1848], ["N", 0.6667, 0.3333, 0.1848], ["N", 0.8333, 0.6667, 0.1848], ["N", 0.8333, 0.1667, 0.1848], ["Ga", 0.0, 0.5, 0.2277], ["Ga", 0.1667, 0.8333, 0.2277], ["Ga", 0.0, 0.0, 0.2277], ["Ga", 0.1667, 0.3333, 0.2277], ["Ga", 0.3333, 0.6667, 0.2277], ["Ga", 0.3333, 0.1667, 0.2277], ["Ga", 0.5, 0.5, 0.2277], ["Ga", 0.6667, 0.8333, 0.2277], ["Ga", 0.5, 0.0, 0.2277], ["Ga", 0.6667, 0.3333, 0.2277], ["Ga", 0.8333, 0.6667, 0.2277], ["Ga", 0.8333, 0.1667, 0.2277], ["N", 0.1667, 0.6667, 0.2418], ["N", 0.3333, 1.0, 0.2418], ["N", 0.1667, 0.1667, 0.2418], ["N", 0.3333, 0.5, 0.2418], ["N", 0.5, 0.8333, 0.2418], ["N", 0.5, 0.3333, 0.2418], ["N", 0.6667, 0.6667, 0.2418], ["N", 0.8333, 1.0, 0.2418], ["N", 0.6667, 0.1667, 0.2418], ["N", 0.8333, 0.5, 0.2418], ["N", 0.0, 0.8333, 0.2418], ["N", 1.0, 0.3333, 0.2418], ["H", 0.3333, 1.0, 0.2641], ["H", 0.1667, 0.1667, 0.2641], ["H", 0.3333, 0.5, 0.2641], ["H", 0.5, 0.8333, 0.2641], ["H", 0.6667, 0.6667, 0.2641], ["H", 0.6667, 0.1667, 0.2641], ["H", 0.8333, 0.5, 0.2641], ["H", 0.0, 0.8333, 0.2641], ["H", 1.0, 0.3333, 0.2641], ["O", 0.7167, 0.0864, 0.911], ["Y", 0.5101, 0.2811, 0.9299], ["O", 0.9176, 0.2349, 0.7154], ["O", 0.4068, 0.705, 0.9631], ["Y", 0.7122, 0.0923, 0.7434], ["O", 0.779, 0.6701, 0.9575], ["O", 0.3263, 0.5189, 0.9204], ["O", 0.8419, 0.4762, 0.7139], ["O", 0.1178, 0.5789, 0.7257], ["O", 0.1019, 0.7448, 0.8443], ["O", 0.5133, 0.8754, 0.8803], ["Y", 0.8151, 0.299, 0.8023], ["O", 0.832, 0.3026, 0.8749], ["O", 0.0643, 0.0787, 0.8409], ["Y", 0.983, 0.8529, 0.8612], ["Y", 0.9812, 0.5199, 0.8614], ["O", 0.9992, 0.4663, 0.6582], ["O", 0.3798, 0.9999, 0.8424], ["O", 0.5092, 0.4938, 0.6592], ["Y", 0.6693, 0.8406, 0.8598], ["O", 0.3802, 0.6351, 0.714], ["O", 0.4639, 0.0285, 0.9619], ["O", 0.5682, 0.5295, 0.7827], ["Y", 0.2089, 0.2781, 0.9381], ["O", 0.9942, 0.8825, 0.7005], ["O", 0.3471, 0.1587, 0.6524], ["Si", 0.002, 0.8456, 0.6669], ["Y", 0.3266, 0.7614, 0.7452], ["O", 0.5782, 0.6242, 0.8857], ["O", 0.9703, 0.6784, 0.7532], ["Y", 0.8027, 0.2976, 0.6828], ["O", 0.2952, 0.8026, 0.9203], ["Y", 0.6773, 0.5203, 0.8562], ["Y", 0.0713, 0.3009, 0.7519], ["O", 0.3951, 0.256, 0.7897], ["Y", 0.9176, 0.6231, 0.9341], ["O", 0.1032, 0.7792, 0.9605], ["O", 0.033, 0.5325, 0.907], ["Y", 0.463, 0.1878, 0.7497], ["Y", 0.6162, 0.12, 0.871], ["O", 0.2537, 0.5985, 0.8589], ["Y", 0.1043, 0.9368, 0.743], ["O", 0.1624, 0.398, 0.9662], ["Y", 0.329, 0.1444, 0.866], ["O", 0.7792, 0.7503, 0.8316], ["O", 0.6025, 0.1555, 0.7112], ["Y", 0.2262, 0.5267, 0.8147], ["O", 0.9443, 0.4273, 0.7652], ["O", 0.3027, 0.9505, 0.7605], ["O", 0.5618, 0.3026, 0.868], ["Si", 0.9647, 0.5402, 0.7392], ["O", 0.1605, 0.306, 0.6584], ["O", 0.9876, 0.9729, 0.651], ["O", 0.8139, 0.8424, 0.7618], ["Y", 0.1985, 0.5929, 0.9416], ["Y", 0.4459, 0.5155, 0.7386], ["Y", 0.8664, 0.0118, 0.932], ["O", 0.8098, 0.4948, 0.8213], ["O", 0.9787, 0.4931, 0.9611], ["Y", 0.9471, 0.1746, 0.8639], ["O", 0.3373, 0.2924, 0.899], ["O", 0.8759, 0.1575, 0.7783], ["O", 0.0198, 0.3686, 0.8289], ["Y", 0.8746, 0.3063, 0.9273], ["O", 0.512, 0.3835, 0.7175], ["O", 0.5781, 0.8441, 0.7488], ["Y", 0.3356, 0.2948, 0.6842], ["O", 0.8601, 0.6257, 0.8843], ["Y", 0.508, 0.8056, 0.6837], ["O", 0.7497, 0.0538, 0.8402], ["Y", 0.6909, 0.5286, 0.6883], ["O", 0.8578, 0.1657, 0.9617], ["O", 0.0437, 0.0328, 0.9571], ["O", 0.6776, 0.3596, 0.6569], ["Y", 0.8245, 0.6662, 0.7899], ["Si", 0.4201, 0.4079, 0.797], ["Y", 0.2331, 0.8777, 0.8063], ["O", 0.8389, 0.1455, 0.656], ["O", 0.3735, 0.8625, 0.7041], ["Y", 0.3574, 0.4872, 0.8777], ["O", 0.5222, 0.9732, 0.6535], ["Y", 0.5515, 0.6387, 0.938], ["O", 0.1645, 0.9484, 0.8904], ["Y", 0.2929, 0.8149, 0.8739], ["O", 0.6534, 0.6763, 0.7184], ["O", 0.2922, 0.107, 0.7138], ["Y", 0.2432, 0.964, 0.9356], ["Y", 0.9583, 0.0988, 0.6862], ["O", 0.2973, 0.4319, 0.779], ["O", 0.0772, 0.1084, 0.7579], ["O", 0.6729, 0.8601, 0.9561], ["Y", 0.4073, 0.043, 0.6825], ["O", 0.8606, 0.6979, 0.6564], ["O", 0.0229, 0.2258, 0.9096], ["Y", 0.1855, 0.5046, 0.6854], ["O", 0.4411, 0.086, 0.9044], ["O", 0.4794, 0.4484, 0.9595], ["Si", 0.7071, 0.8236, 0.7355], ["O", 0.8542, 0.9335, 0.8856], ["O", 0.1433, 0.8479, 0.6557], ["Y", 0.9484, 0.017, 0.7969], ["O", 0.0357, 0.8739, 0.7947], ["O", 0.2266, 0.3606, 0.7161], ["O", 0.3997, 0.4435, 0.8309], ["O", 0.7593, 0.9436, 0.7094], ["O", 0.3258, 0.172, 0.9581], ["O", 0.3441, 0.6561, 0.6549], ["Y", 0.5207, 0.9222, 0.932], ["O", 0.6336, 0.1853, 0.774], ["O", 0.2707, 0.7101, 0.7922], ["O", 0.7023, 0.3518, 0.9531]]}, "definitions": "The barrier for holes is the channel's valence edge less the insulator's, and that for electrons is the insulator's conduction edge less the channel's. By our own rule, the glass's valence edge passes over one filled level for every 20 anions, which in oxides usually puts it 0.2 to 0.7 eV under the highest, and with nitrogen can put it further. Its conduction edge passes over up to as many empty levels that are spread over fewer than ten atoms.", "run_times": ["r²SCAN and HSE06 on the channel's crystal (4 atoms): 11 s on 16 vCPUs (Intel Xeon).", "melt, quench and vibrations of the glass with PET-MAD, 6 runs (102 atoms): 940 to 2,115 s each on 4 vCPUs (AMD EPYC, Intel Xeon).", "r²SCAN relaxation of the glass in the DFT code, 6 runs (102 atoms): 167 to 469 s each on 16 vCPUs (AMD EPYC, Intel Xeon).", "levels of the glass in the DFT code, once with HSE06 and twice with dielectric-dependent PBE0, 6 runs (102 atoms): 212 to 444 s each on 16 vCPUs (AMD EPYC, Intel Xeon).", "melt and quench of the insulator on the channel with PET-MAD, 10 runs (279 atoms): 1,203 to 3,308 s each on 16 vCPUs (AMD EPYC).", "r²SCAN relaxation of the stack in the DFT code, 10 runs (369 atoms): 279 to 573 s each on 16 vCPUs (AMD EPYC, Intel Xeon)."]}